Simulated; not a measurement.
{"formula": "Ba3Ag4As4", "space_group": "Immm", "property": "electric field gradients and quadrupole couplings", "method": {"name": "r²SCAN+rVV10", "program": "dft", "known_error": "In our tests on 74 crystals, 83 quadrupole couplings of various elements lay typically 10% from the measured ones, and within 25% four times in five, though small ones can be far off."}, "notes": ["The gradients are for atoms at rest. Vzz is the tensor's principal value of largest size. A coupling is the size of eQVzz/h, for the isotope's tabulated quadrupole moment Q (Stone, IAEA, INDC(NDS)-0833, 2021). A site's number counts its element's sites in the structure's order."], "caution": "Some of these results are doubtful; see the notes after them.", "structure": {"cell": {"a": 4.824, "b": 7.205, "c": 15.449}, "sites": [["Ba", "2a", 0, 0, 0], ["Ba", "4j", 0.5, 0, 0.3676], ["Ag", "8l", 0, 0.3085, 0.3335], ["As", "4h", 0, 0.1748, 0.5], ["As", "4i", 0, 0, 0.2166]], "relaxed_in": "r²SCAN+rVV10", "starting_structure": "a calculated one from the Open Quantum Materials Database"}, "values": {"sites": {"Ba1": {"Vzz_1e21_V_per_m2": -5.31, "asymmetry": 0.39, "isotope": "137Ba", "quadrupole_coupling_size_MHz": 30.3, "highest_NQR_line_MHz": 15.5}, "Ba2": {"Vzz_1e21_V_per_m2": -5.92, "asymmetry": 0.74, "isotope": "137Ba", "quadrupole_coupling_size_MHz": 33.8, "highest_NQR_line_MHz": 18.4}, "Ag": {"Vzz_1e21_V_per_m2": 2.2, "asymmetry": 0.66}, "As1": {"Vzz_1e21_V_per_m2": 25.4, "asymmetry": 0.8, "Vzz_axis": "along b (towards a neighbouring As)", "isotope": "75As", "quadrupole_coupling_size_MHz": 191, "highest_NQR_line_MHz": 105}, "As2": {"Vzz_1e21_V_per_m2": -12.0, "asymmetry": 0.24, "Vzz_axis": "along c", "isotope": "75As", "quadrupole_coupling_size_MHz": 90.4, "highest_NQR_line_MHz": 45.6}}}, "ground_state": {"method": "r²SCAN+rVV10", "program": "dft", "energy_above_hull_meV_per_atom": 33, "magnetic_order": "none"}, "notes_on_the_results": {"notes": ["By Löwdin's projections, As1's p orbital along the axis of Vzz holds 0.98 electrons, and the two across it 1.41 each on average; As2's p orbital along the axis of Vzz holds 1.41 electrons, and the two across it 1.32 each on average. These counts move charge from anions to cations, so they compare only between sites with like neighbours, and to about 0.03 electron. In our tests such counts followed large changes of a gradient, but not always those of about 10%.", "At Ba1, Ba2 and Ag, a coarser mesh of k-points may change the gradient by up to a quarter, or by 0.04 × 10²¹ V/m² where it is small."]}, "run_times": {"this_property": ["r²SCAN+rVV10 single point with electric field gradients, 2 runs (11 atoms): 7 s (320 k-points) and 31 s (960 k-points) on 16 vCPUs (AMD EPYC).", "r²SCAN+rVV10 single point (11 atoms, 320 k-points): 14 s on 16 vCPUs (AMD EPYC).", "Together these used 14 vCPU-minutes."]}}